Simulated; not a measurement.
{"formula": "PrPdGa", "space_group": "Pnma", "property": "orbital make-up of the electronic states", "method": {"name": "r²SCAN, with Löwdin's projections of the states", "program": "our DFT code", "known_error": "In our tests on 61 crystals, our DFT code and VASP agreed within 0.05 eV on a centre and 1 point on a share nine times in ten, but another choice of orbitals often changes a share by 10 to 60% of itself, and typically moves a centre by 0.1 eV, or by 0.3 for an early metal's d and 0.7 for a metal's p."}, "notes": ["Our DFT code projects the states on free atoms' orbitals, made orthogonal by Löwdin's method, and our own script averages over energy, so counts and shares are approximate.", "A shell's centre is the mean energy of the middle 80% of its filled states, over all its element's atoms, and its marks are the means around their 10% and 90% points. Its count includes its share of the bonds, so a formally empty shell has one too.", "Energies are from the Fermi level, and states are counted down to −12 eV, or −17 for Pr 5d, Ga 4s and Ga 4p. A shell may have gaps between its marks, so its centre is a mean and needn't be a level. Weight in a distant band can pull a mark far out, and the centre too.", "Densities of states are of both spins, and are converged to about 5%, except beside narrow peaks and in dips. Those at the Fermi level are averaged over about 0.1 eV, so beside a steep edge they take in its tail.", "The rest of the states lies in shells that aren't named, such as most elements' outer s, or in no orbital, as between the atoms. Most metals' empty p shells aren't projected on, so their neighbours' counts and shares take in part of that weight.", "The d shell of Pr is wide enough to take in part of the neighbours' states, so its weight in the filled states and at the Fermi level can be too high.", "The remaining notes are on the crystal's structure and ground state.", "Pr is calculated as trivalent, with its 4f electrons held in the core, so their moment and levels are left out. Its PAW file is pslibrary's, regenerated with an added f projector that was set by agreement with VASP."], "caution": "The crystal's structure or ground state is in some doubt; see the notes after the results.", "structure": {"cell": {"a": 7.253, "b": 4.584, "c": 7.663}, "sites": [["Pr", "4c", 0.0229, 0.25, 0.1968], ["Pd", "4c", 0.2941, 0.25, 0.9068], ["Ga", "4c", 0.1737, 0.25, 0.5795]], "relaxed_in": "r²SCAN", "starting_structure": "a calculated one from the Materials Project"}, "values": {"filled_shells": {"Pr 5d": {"electrons_per_atom": 2.2, "centre_eV": -2.36, "lower_mark_eV": -5.9, "upper_mark_eV": -0.4}, "Pd 4d": {"electrons_per_atom": 9.2, "centre_eV": -3.44, "lower_mark_eV": -4.3, "upper_mark_eV": -2.4}, "Ga 4s": {"electrons_per_atom": 1.2, "centre_eV": -6.46, "lower_mark_eV": -7.6, "upper_mark_eV": -2.1}, "Ga 4p": {"electrons_per_atom": 2.1, "centre_eV": -2.28, "lower_mark_eV": -4.4, "upper_mark_eV": -0.4}}, "states_at_the_fermi_level_per_eV_per_atom": 0.58, "mean_states_per_eV_per_atom_in_ranges_from_the_fermi_level": {"−1.5 to 0 eV": 0.53, "−0.3 to 0 eV": 0.47, "0 to 0.3 eV": 0.65, "0 to 1.5 eV": 0.65}, "shares_at_the_fermi_level_percent": {"Pr 5d": 42, "Ga 4p": 36, "Pd 4d": 10, "Ga 4s": 3, "the rest": 9}, "states_at_the_fermi_level_per_eV_per_atom_of_its_element": {"Pr 5d": 0.73, "Pd 4d": 0.17, "Ga 4s": 0.044, "Ga 4p": 0.63}}, "ground_state": {"method": "r²SCAN", "program": "our DFT code", "energy_above_hull_meV_per_atom": 0, "magnetic_order_without_4f_moments": "none"}, "notes_on_the_results": {"notes": ["Within 1.5 eV of the Fermi level the density of states, per eV and atom and averaged over about 0.1 eV, is highest (0.87) at +0.40 eV. Within 1.5 eV of the Fermi level it is lowest (0.29) at −1.40 eV.", "The remaining notes are on the crystal's structure and ground state.", "Learned potentials relaxed some other structures of this formula and put them higher, and DFT didn't calculate them, so one may still be lower."]}, "run_times": {"this_property": ["Our DFT code, r²SCAN single point with density of states (12 atoms, 200 k-points, 1,134-point k-mesh for the density of states): 40 s on 16 vCPUs (AMD EPYC)."]}}